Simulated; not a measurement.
{"formula": "ScMg2Au2Zn2", "space_group": "R-3m", "property": "relaxed structure and formation energy", "method": {"name": "r²SCAN", "program": "our DFT code", "known_error": "On alloys and other crystals with few anions or none in our tests, it missed measured formation enthalpies by 0.05 eV per atom and volumes by 1.5% on average. Its competing phases and elements may have used any of our builds. Put on one zero, their energies agreed within 0.13 meV per atom in nine of ten, but about one magnetic run in fifty ended in another state."}, "notes": ["A learned potential took the relaxation's first steps, and DFT finished it. No distortion of lower symmetry was looked for, except any that an order of spins or orbitals brings, so the crystal may be unstable against one.", "The values with spin–orbit coupling rest on a further run, with no atom moved. All the others leave it out. In our tests on six compounds, our DFT code and VASP differed by 0.01 eV per atom on average in the coupling's effect on the formation energy.", "The hull is built from a list of measured and predicted phases of these elements, in the same method. Most of those were relaxed by a learned potential and then loosely by DFT, which in a few left the potential's cell as it was.", "In our tests the cohesive energies of 22 transition metals missed by 0.4 eV per atom on average, and a compound carries its elements' errors in proportion.", "The states at the Fermi level are averaged over about 0.1 eV.", "The formation energy is relative to hcp Sc (ferromagnetic in r²SCAN, unlike the real metal; the moments lower that metal by about 40 meV per Sc atom), hcp Mg, fcc Au and hcp Zn.", "Our list of phases has no other structure of this formula, so none was compared."], "structure": {"cell": {"a": 4.491, "c": 21.793}, "sites": [["Sc", "3a", 0, 0, 0], ["Mg", "6c", 0, 0, 0.1327], ["Au", "6c", 0, 0, 0.26], ["Zn", "6c", 0, 0, 0.3966]], "relaxed_in": "r²SCAN", "before_relaxation": {"source": "a calculated one from the Alexandria database", "space_group": "R-3m", "cell": {"a": 4.538, "c": 21.955}, "sites": [["Sc", "3a", 0, 0, 0], ["Mg", "6c", 0, 0, 0.1329], ["Au", "6c", 0, 0, 0.2602], ["Zn", "6c", 0, 0, 0.3973]]}}, "values": {"formation_energy_eV_per_atom": -0.5, "energy_above_hull_meV_per_atom": 34, "cohesive_energy_eV_per_atom": 2.96, "band_gap_eV": 0.0, "states_at_fermi_level_per_eV_per_atom": 0.4, "unenhanced_sommerfeld_coefficient_mJ_per_K2_per_mol_of_atoms": 0.94, "density_g_per_cm3": 8.09, "volume_Å3_per_atom": 18.13, "magnetic_order": "none", "formation_energy_with_spin_orbit_eV_per_atom": -0.525, "band_gap_with_spin_orbit_eV": 0.0, "states_at_fermi_level_with_spin_orbit_per_eV_per_atom": 0.38, "dimensions_of_bonding": 3, "is_polar": false, "nearest_neighbours_Å": {"Au–Zn": 2.6, "Mg–Au": 2.77, "Sc–Mg": 2.89}, "neighbours": {"Sc": "2 Mg at 2.89 Å, 6 Zn at 2.94 Å and 6 Au at 3.05 Å", "Mg": "4 Au (1 at 2.77 and 3 at 2.90 Å), 1 Sc at 2.89 Å, 3 Mg at 2.99 Å and 3 Zn at 3.00 Å", "Au": "4 Zn (3 at 2.60 and 1 at 2.98 Å), 4 Mg (1 at 2.77 and 3 at 2.90 Å) and 3 Sc at 3.05 Å", "Zn": "4 Au (3 at 2.60 and 1 at 2.98 Å), 3 Sc at 2.94 Å and 3 Mg at 3.00 Å"}, "shortest_distances_of_other_pairs_Å": {"Zn–Zn": 3.78}, "lowest_mixture_of_other_formulas": [{"formula": "ScZn3", "space_group": "Pnma", "share_of_atoms": 0.381, "formation_energy_eV_per_atom": -0.359, "structure_is_by_analogy": true}, {"formula": "MgAu", "space_group": "Pm-3m", "share_of_atoms": 0.238, "formation_energy_eV_per_atom": -0.61, "structure_is_from": "the Materials Project"}, {"formula": "Mg5Au3", "space_group": "I4/mcm", "share_of_atoms": 0.191, "formation_energy_eV_per_atom": -0.542, "structure_is_from": "Alexandria"}, {"formula": "ScMgAu2", "space_group": "Fm-3m", "share_of_atoms": 0.191, "formation_energy_eV_per_atom": -0.781, "structure_is_from": "the Materials Project"}], "energy_above_that_mixture_meV_per_atom": 34}, "notes_on_the_results": {"notes": ["No lower state came from starting with parallel or opposed spins."]}, "run_times": {"relaxation_and_ground_state": ["The learned potential PET-MAD, first guess at the structure, which DFT may not use (7 atoms): 9 s on 4 vCPUs (AMD EPYC).", "Our DFT code, r²SCAN single point, 7 runs: from 7 s (7 atoms, 256 k-points, light settings) to 20 s (14 atoms, 128 k-points, spin-polarised, light settings) on 4 vCPUs (AMD EPYC), summing to 87 s.", "Our DFT code, r²SCAN single point, 2 runs (14 atoms, 128 k-points, spin-polarised, light settings): 11 to 12 s each on 16 vCPUs (AMD EPYC).", "Our DFT code, r²SCAN relaxation (7 atoms, 338 k-points, 7 steps): 19 s on 4 vCPUs (AMD EPYC).", "Our DFT code, r²SCAN single point with band energies (7 atoms, 392 k-points, bands at 180 k-points): 18 s on 4 vCPUs (AMD EPYC).", "Our DFT code, r²SCAN single point with density of states (7 atoms, 196 k-points, 1,568-point k-mesh for the density of states): 13 s on 4 vCPUs (AMD EPYC).", "Our DFT code, r²SCAN+SOC single point with density of states (7 atoms, 196 k-points, 1,568-point k-mesh for the density of states): 16 s on 16 vCPUs (AMD EPYC).", "Together these used 20 vCPU-minutes."]}}